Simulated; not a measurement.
{"property": "adsorption energy", "adsorbate": "CH3Cl", "adsorbate_name": "chloromethane", "adsorbate_formula": "CH3Cl", "surface": "bare Cu(111)", "series": ["Adsorption of compounds of C on bare Cu(111), changing the ligands", "Adsorption of CH3Cl on the metals, nitrides and oxides that meet in selective deposition, changing the surface"], "definition": "The energy of the slab with one adsorbate, less those of the relaxed clean slab and the free adsorbate, so that a negative one means binding. It has no zero-point, thermal or spin–orbit term.", "method": "Plane-wave PAW DFT, with a dipole correction and Gaussian smearing of 0.2 eV, extrapolated to none. r²SCAN+rVV10 relaxed the slabs at a cutoff of 570 eV with a shifted 2×2 mesh, and their energies are single points with a shifted 4×4 mesh. rev-vdW-DF2, vdW-DF2 and RPBE each relaxed the lowest structure and its references again, with no search of its own (so a looser form may be lower in it) and with the slab scaled to its own lattice, at 510 eV (570 for vdW-DF2). The free adsorbate is in a box, at Γ with 0.01 eV of smearing. The DFT code's cutoffs are the middle of a smooth edge, and its single points have its search for lower electronic states. The slab's runs have no spin.", "slab": "The slab was cut from the bulk crystal, with 4 atomic layers. The lowest 2 are held at the bulk's places. Its cell has 64 Cu, and one adsorbate on one side, which is 1.14 per nm².", "search": "The learned potential PET-MAD with D3 and another learned potential proposed poses from 208 starts and 48 further moves. DFT took a few steps in 10 trials, and went on to relax 4. The search was for the whole molecule, and didn't look for its reactions, whose products may lie much lower. Starts were put in contact, so a barrier may lie between the gas and a structure here.", "known_errors": "Against 16 measured energies of NH₃ and small organic molecules on Cu, Ag, Au and Pt, r²SCAN+rVV10 failed our check. It missed them by 0.22 eV on average (31% of their mean), always binding too strongly, and changes between like cases by 0.22 eV (42%). The other methods' errors in the energies were 11% in rev-vdW-DF2, 34% in vdW-DF2 and 55% in RPBE (4 cases). None of those adsorbates had Cl. Against the RPA on its own structures, on Cu, Ru, Mo and TiN, r²SCAN+rVV10 bound molecules more strongly by 0.42 eV on average (44%, in 38 cases), and atoms and radicals by 0.45 eV (12%, in 17). rev-vdW-DF2 did so by 21% and 13%. In 70 random cases, two searches that were at least as thorough as this one differed by over 0.05 eV in five (by up to 1.2 eV, or about 50%), and in a sixth only one of them found a minimum with the molecule whole. So a lower structure is missed in a few per cent or more. In 25 cases, 1.3 to 2 times the area moved the energy by 0.02 eV on average (1%), and 0.19 at most. On ten metallic faces two more held layers moved CO's and O's energies by 0.06 eV on average (2%), and by 0.13 at most.", "adsorption_energy_eV": {"r²SCAN+rVV10": -0.44, "rev-vdW-DF2": -0.32, "vdW-DF2": -0.26, "RPBE": -0.02}, "agreement": "The 4 functionals agree on the sign. They span 0.42 eV, or 95% of r²SCAN+rVV10's value.", "in_r²SCAN+rVV10": {"geometry": {"about": "A bond here is a distance within 0.4 Å of the sum of two covalent radii, or 0.3 Å with H.", "binding": "Its Cl is bonded to 1 Cu of the surface.", "bonds_to_the_surface": {"adsorbate Cl (which had bonds to 1 C) to surface Cu": {"ang": [2.52], "bond_index_ICOBI": [0.1]}}, "height_of_its_lowest_Cl_over_the_outermost_Cu_ang": 2.6, "its_most_changed_bonds_free_and_adsorbed_ang": {"C–Cl": [[1.784, 1.8]], "C–H": [[1.085, 1.088], [1.085, 1.087], [1.085, 1.086]]}, "largest_move_in_the_slab_but_for_H_ang": {"Cu": 0.09}, "shortest_distance_to_its_periodic_images_ang": 7.77}, "parts_of_the_energy_eV": {"straining_the_slab": 0.03, "straining_the_adsorbate": 0.0, "joining_the_two_in_those_shapes": -0.47}, "rVV10's_term_within_the_whole_eV": -0.23, "bader_charges_e": {"net_on_the_adsorbate's_atoms": 0.02, "at_its_closest_bonds_before_and_after": {"adsorbate Cl (which had bonds to 1 C)": [-0.3, -0.29], "surface Cu": [-0.03, 0.09]}}, "dipole_of_the_free_adsorbate_debye": 1.95, "work_function_clean_and_covered_eV": [4.93, 4.12], "d_band_centre_of_the_clean_site_from_the_fermi_level_eV": {"Cu": -2.6}, "vibrations": {"about": "Harmonic and unscaled. The slab is fixed but for atoms bonded to the adsorbate (unless 6.5 or more times as heavy as their partner), so some modes are partly the slab's. The zero-point change is with all of it fixed. The adsorbed list has only modes with over 12% of their kinetic energy on the adsorbate. Modes against the surface are rough, and those under 100 cm⁻¹ aren't listed.", "free_per_cm": [3167, 3167, 3063, 1478, 1477, 1372, 1031, 1030, 728], "adsorbed_per_cm": [3168, 3146, 3038, 1454, 1453, 1354, 1025, 1020, 680, 122, 112], "change_of_zero_point_energy_on_adsorption_eV": 0.02}, "structure": {"about": "In Å, from the slab's nearest atom, with z along the outward normal.", "cell_ang": [[10.07, 0.0, 0.0], [-5.035, 8.721, 0.0], [0.0, 0.0, 23.0]], "adsorbate": ["C 0.48 1.47 3.16", "H 1.47 1.68 2.73", "H -0.24 2.22 2.84", "H 0.53 1.38 4.24", "Cl -0.06 -0.12 2.52"], "nearest_atoms_of_the_slab": ["Cu 0.00 0.00 0.00", "Cu 1.27 2.20 -0.11", "Cu -1.27 2.20 -0.11", "Cu 2.54 0.00 -0.10", "Cu -1.27 -2.20 -0.10", "Cu 1.27 -2.20 -0.10", "Cu -2.53 0.00 -0.09", "Cu 0.00 4.36 -0.08", "Cu 3.78 2.18 -0.08", "Cu 2.52 4.36 -0.08"]}}, "as_the_other_functionals_relaxed_it": {"rev-vdW-DF2": {"lattice_longer_by_percent": 1.3, "bond_from_its_Cl_to_Cu_ang": 2.62}, "vdW-DF2": {"lattice_longer_by_percent": 5.4, "binding": "No atom of it is within bonding distance of the surface, and it has no ordinary hydrogen bond.", "distance_from_its_Cl_to_Cu_ang": 3.13}, "RPBE": {"lattice_longer_by_percent": 3.2, "binding": "No atom of it is within bonding distance of the surface, and it has no ordinary hydrogen bond.", "distance_from_its_Cl_to_Cu_ang": 4.87}}, "orbital_levels_from_the_vacuum_eV": {"about": "An empty level within 1.2 eV of the vacuum is left out.", "r²SCAN+rVV10": {"free_adsorbate": {"highest_filled": -7.33}}}, "runs_below": "They are those on the slab with its adsorbate, and any that ran out of memory. The references' had like inputs, and are left out with their warnings. The first steps were stopped after six on purpose, which the DFT code can call a failure.", "run_times": ["relaxations with a learned potential, and not DFT (69 atoms): 14 s on one shared H100.", "search for poses with the learned potential PET-MAD-S 1.6.0 and D3 (69 atoms): 884 s on 16 vCPUs (AMD EPYC).", "r²SCAN+rVV10 first steps from several poses in the DFT code, 3 runs (69 atoms): 390 to 821 s each on 8 vCPUs (AMD EPYC).", "r²SCAN+rVV10 relaxation, 4 runs (69 atoms): 88 to 226 s each on 8 vCPUs (AMD EPYC, Intel Xeon).", "r²SCAN+rVV10 forces at displaced structures, for vibrations, in the DFT code, 2 runs (69 atoms): 2,519 to 3,023 s each on 8 vCPUs (AMD EPYC).", "r²SCAN+rVV10 single point, 4 runs (69 atoms): 416 to 919 s each on 8 vCPUs (AMD EPYC, Intel Xeon).", "rev-vdW-DF2 relaxation (69 atoms): 396 s on 8 vCPUs (AMD EPYC).", "rev-vdW-DF2 single point (69 atoms): 156 s on 8 vCPUs (AMD EPYC).", "vdW-DF2 relaxation (69 atoms): 412 s on 8 vCPUs (AMD EPYC).", "vdW-DF2 single point (69 atoms): 109 s on 16 vCPUs (AMD EPYC).", "RPBE relaxation (69 atoms): 335 s on 8 vCPUs (AMD EPYC).", "RPBE single point (69 atoms): 72 s on 16 vCPUs (AMD EPYC)."]}